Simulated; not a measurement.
{"formula": "Ca3CuAu6Ge4", "space_group": "Imm2", "property": "Bader charges", "method": {"name": "r²SCAN, with Bader's analysis of the density", "program": "our DFT code", "known_error": "In our tests on over 100 crystals, our DFT code's and VASP's mean charges of an element differed by 0.01 e in the median, and by about 0.3 e at most, in perchlorates, where our DFT code's match a calculation with all the electrons."}, "notes": ["Sites are numbered by element in the order of the structure's list, and are given only where an element's atoms differ by 0.05 e or more.", "A Bader charge is not an oxidation state: in a salt it's usually smaller, and in an alloy it also counts how the atoms share the space.", "Our own script averages the atoms' charges, and gives any maximum of the density on a bond between two like atoms of a non-metal or metalloid to those atoms.", "Electrons between the atoms, as in an electride, count as an atom's unless the density has a maximum there.", "The values leave out spin–orbit coupling."], "structure": {"cell": {"a": 4.438, "b": 13.178, "c": 9.333}, "sites": [["Ca", "2a", 0, 0, 0], ["Ca", "4d", 0, 0.2974, 0.0014], ["Cu", "2a", 0, 0, 0.5102], ["Au", "2b", 0, 0.5, 0.164], ["Au", "2b", 0, 0.5, 0.8467], ["Au", "4d", 0, 0.1269, 0.271], ["Au", "4d", 0, 0.3487, 0.3801], ["Ge", "4d", 0, 0.1337, 0.7205], ["Ge", "4d", 0, 0.3266, 0.6517]], "relaxed_in": "r²SCAN", "starting_structure": "a calculated one, made by putting other elements into a structure from the Materials Project or the Crystallography Open Database and relaxing it with the learned potential PET-OMat"}, "values": {"mean_charges_e": {"Ca": 1.44, "Cu": 0.2, "Au": -0.68, "Ge": -0.1}, "charges_of_unlike_sites_e": {"Au1": -0.53, "Au2": -0.49, "Au3": -0.68, "Au4": -0.85, "Ge1": -0.19, "Ge2": -0.01}, "mean_basin_volumes_Å3": {"Ca": 13.3, "Cu": 13.0, "Au": 23.6, "Ge": 19.6}}, "ground_state": {"method": "r²SCAN", "program": "our DFT code", "energy_above_hull_meV_per_atom": 22, "magnetic_order": "none"}, "run_times": {"this_property": ["Our DFT code, r²SCAN single point with Bader charges (14 atoms, 324 k-points): 24 s on 16 vCPUs (AMD EPYC)."]}}